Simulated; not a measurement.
{"formula": "Co3O4", "space_group": "Fd-3m", "property": "the optical frequencies, with the atoms that move in each", "method": {"name": "lattice dynamics at Γ, starting from the crystal as relaxed in r²SCANh", "program": "our DFT code", "run_in": "r²SCANh", "as_run": ["Our DFT code calculated the vibrations at Γ from displacements in r²SCANh, for the relaxed crystal, in its magnetic order and averaged over that order's domains. The force constants come from a coarser k-mesh than usual, on which soft polar vibrations come out too soft."], "in_general": "The harmonic frequencies at the zone centre of the primitive cell are calculated in the ground state's own method and magnetic order, for a metal or an insulator. They leave out the longitudinal shift, anharmonicity and the rest of the zone, so they can't show that a crystal is stable. Against 15 or more crystals' measurements, r²SCAN's and HSE06's highest frequency was typically 2 or 3% off, more if soft. Our DFT code gives the force constants, or VASP the forces on displaced atoms, from which our own scripts take them. The scripts impose the crystal's symmetry and the acoustic sum rule, and find the modes."}, "notes": ["Our DFT code calculated the vibrations at Γ from displacements in r²SCANh, for the relaxed crystal, in its magnetic order and averaged over that order's domains. The force constants come from a coarser k-mesh than usual, on which soft polar vibrations come out too soft."], "structure": {"origin_choice": 2, "cell": {"a": 8.04}, "sites": [["Co", "8a", 0.125, 0.125, 0.125], ["Co", "16d", 0.5, 0.5, 0.5], ["O", "32e", 0.2638, 0.2638, 0.2638]], "relaxed_in": "r²SCANh", "starting_structure": "a measured one from the Crystallography Open Database"}, "values": {"lowest_optical_vibration_at_Γ_in_cm⁻¹": 204, "highest_vibration_at_Γ_without_the_longitudinal_shift_in_cm⁻¹": 721}, "notes_on_the_results": {"notes": ["Optical vibrations at Γ in cm⁻¹, each with the element that has the largest share of its kinetic energy: 204 (×3, 93% Co), 228 (×3, 88% Co), 249 (×3, 77% Co), 376 (×2, 98% Co), 406 (×3, 93% Co), 471 (×3, 100% O), 490 (100% Co), 509 (×2, 100% O), 539 (×3, 77% O), 539 (×2, 98% O), 545 (×3, 96% O), 575 (×3, 70% O), 641 (×3, 97% O), 680 (×3, 85% O), 706 (100% O), 721 (100% O). In a polar crystal these are the transverse frequencies.", "Each element's frequency in cm⁻¹, if one of its atoms moved in every primitive cell, all in step, with the other atoms held, as a root mean square over sites and directions: Co 347 and O 558. The root mean square of all the frequencies at Γ, with the three acoustic ones as zero, is 479 cm⁻¹."]}, "run_times": {"this_calculation": ["Our DFT code, r²SCANh finite-difference Γ-point phonons with their ground state (28 atoms, 16 k-points, spin-polarised): 84 min on 32 vCPUs (Intel Xeon)."]}}